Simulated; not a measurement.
{"formula": "K2Na2P2S6", "space_group": "C2/m", "property": "relaxed structure and formation energy", "method": {"name": "r²SCAN+rVV10", "program": "dft"}, "notes": ["A learned potential took the relaxation's first steps, and DFT finished it. No distortion of lower symmetry was looked for, except any that an order of spins or orbitals brings, so the crystal may be unstable against one.", "The hull is built from a list of measured and predicted phases of these elements, in the same method. Most of those were relaxed by a learned potential and then loosely by DFT, which in a few left the potential's cell as it was.", "A label such as S1 counts that element's sites, in the structure's order.", "The formation energy is relative to bcc K, bcc Na, black P (measured enthalpies usually start from red P or else from white P, which lies higher) and orthorhombic S₈.", "Our list of phases has no other structure of this formula, so none was compared.", "The gap in r²SCAN+rVV10 is typically 20 to 30% too narrow, by our tests."], "structure": {"cell": {"a": 6.729, "b": 11.407, "c": 8.196, "beta": 107.08}, "sites": [["K", "4g", 0, 0.1866, 0], ["Na", "4h", 0, 0.3355, 0.5], ["P", "4i", 0.0536, 0, 0.6443], ["S", "4i", 0.2097, 0, 0.2817], ["S", "8j", 0.2247, 0.148, 0.7117]], "relaxed_in": "r²SCAN+rVV10", "before_relaxation": {"source": "a calculated one, made by putting other elements into a structure from the Materials Project or the Crystallography Open Database and relaxing it with the learned potential PET-OMat", "space_group": "C2/m", "cell": {"a": 6.956, "b": 11.528, "c": 8.339, "beta": 106.54}, "sites": [["K", "4g", 0, 0.1871, 0], ["Na", "4h", 0, 0.3362, 0.5], ["P", "4i", 0.0516, 0, 0.6432], ["S", "4i", 0.2042, 0, 0.2822], ["S", "8j", 0.2172, 0.1474, 0.7092]]}}, "values": {"formation_energy_eV_per_atom": -1.057, "energy_above_hull_meV_per_atom": 9, "cohesive_energy_eV_per_atom": 3.53, "band_gap_eV": 3.39, "gap_is_direct": false, "least_direct_gap_eV": 3.59, "density_g_per_cm3": 2.09, "volume_Å3_per_atom": 25.06, "magnetic_order": "none", "dimensions_of_bonding": 3, "is_polar": false, "nearest_neighbours_Å": {"P–S": 2.03, "Na–S": 2.89, "K–S": 3.15}, "neighbours": {"K": "6 S (2 at 3.15, 2 at 3.16 and 2 at 3.19 Å)", "Na": "6 S (4 at 2.89 and 2 at 2.91 Å) [NaS₆ octahedron, angles 84 to 100°]", "P": "3 S at 2.03 Å and 1 P at 2.26 Å", "S1": "1 P at 2.03 Å, 2 Na at 2.91 Å and 2 K at 3.15 Å", "S2": "1 P at 2.03 Å, 2 Na at 2.89 Å and 2 K at 3.16 and 3.19 Å"}, "shortest_distances_of_other_pairs_Å": {"K–K": 3.66, "Na–Na": 3.75}, "lowest_mixture_of_other_formulas": [{"formula": "K4P2S6", "space_group": "P2_1/c", "share_of_atoms": 0.5, "formation_energy_eV_per_atom": -1.123, "structure_is_from": "the Materials Project"}, {"formula": "Na4P2S6", "space_group": "C2/m", "share_of_atoms": 0.5, "formation_energy_eV_per_atom": -1.01, "structure_is_from": "the Materials Project"}], "energy_above_that_mixture_meV_per_atom": 9}, "notes_on_the_results": {"notes": ["Through its 6 S, Na shares edges with 3 Na, and corners with 6 P. Through its 3 S, P shares corners with 6 Na. That count leaves out K.", "No moments survive from a start with parallel spins.", "The band gap is indirect, from a point near k = (0.23, 1, −0.12) to the zone-boundary point k = (0, 0, 0.5). The least direct gap lies at a point near k = (0.29, 1, −0.09). Here k is in the reciprocal axes of the conventional cell."], "on_the_method": {"known_error": "On compounds with a large volume per atom in our tests, it missed measured formation enthalpies by 0.06 eV per atom and volumes by 1.7% on average. Its competing phases and elements may have used any of our builds. Put on one zero, their energies agreed within 0.13 meV per atom in nine of ten, but about one magnetic run in fifty ended in another state."}}, "run_times": {"relaxation_and_ground_state": ["The learned potential PET-MAD, first guess at the structure, which DFT may not use (12 atoms): 13 s on 4 vCPUs (AMD EPYC).", "r²SCAN+rVV10 single point (12 atoms, 30 k-points, spin-polarised): 11 s on 4 vCPUs (Intel Xeon).", "r²SCAN+rVV10 single point (12 atoms, 135 k-points): 9 s on 16 vCPUs (Intel Xeon).", "r²SCAN+rVV10 relaxation (12 atoms, 30 k-points, 6 steps): 14 s on 16 vCPUs (Intel Xeon).", "r²SCAN+rVV10 single point with band energies, 2 runs (12 atoms, 32 k-points): 9 s (bands at 39 k-points) and 10 s (bands at 85 k-points) on 16 vCPUs (Intel Xeon).", "Together these used 13 vCPU-minutes."]}}